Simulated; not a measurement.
{"formula": "Li10B14O25Cl2", "space_group": "F23", "property": "large polarons", "method": {"name": "r²SCAN, by Fröhlich's model and Feynman's solution of it, from the band masses, the Born charges and the vibrations at Γ", "program": "dft", "known_error": "In our tests on six simple semiconductors and halides, the electrons' coupling lay within 20% of the value that follows from measurements in five (listed by Devreese, arXiv:cond-mat/0004497) and was half of it in CuCl (whose measured phonon we took from memory), and holes, edges of d or f bands and compounds of Pb, Bi or Po weren't tested."}, "notes": ["Masses are in electron masses, at the polar phonons' energy from each band edge, and α is the Fröhlich coupling. The model leaves out short-range forces, which can trap a carrier whatever its α.", "Here k is in the reciprocal vectors of the cell that is given.", "The remaining notes are on the crystal's structure and ground state.", "The gap in r²SCAN is typically 20 to 30% too narrow, by our tests."], "caution": "Some of these results are doubtful; see the notes after them.", "structure": {"cell": {"a": 12.093}, "sites": [["Li", "16e", 0.1153, 0.1153, 0.1153], ["Li", "24f", 0.2929, 0, 0], ["B", "16e", 0.3309, 0.3309, 0.3309], ["B", "16e", 0.8507, 0.8507, 0.8507], ["B", "24g", 0.5007, 0.25, 0.25], ["O", "4c", 0.25, 0.25, 0.25], ["O", "48h", 0.0677, 0.1507, 0.7719], ["O", "48h", 0.0702, 0.2316, 0.3477], ["Cl", "4a", 0, 0, 0], ["Cl", "4b", 0.5, 0.5, 0.5]], "relaxed_in": "r²SCAN", "starting_structure": "a calculated one from the Materials Project"}, "values": {"electron_frohlich_coupling": 4.31, "electron_polaron_binding_meV": 395, "electron_polaron_mass_m_e": 6.6, "hole_frohlich_coupling": 9.09, "hole_polaron_binding_meV": null, "hole_polaron_mass_m_e": null, "mean_longitudinal_polar_phonon_meV": 86}, "ground_state": {"method": "r²SCAN", "program": "dft", "energy_above_hull_meV_per_atom": 0, "magnetic_order": "none"}, "notes_on_the_results": {"notes": ["ε∞ is 2.69 and ε₀ is 8.05, and 1/ε∞ − 1/ε₀, as a mean over directions, is 0.247. The longitudinal polar modes that screen most lie between 37 and 177 meV. One mean stands for them only roughly.", "Electrons, at Γ: the conductivity mass is 2.3, and α uses ⟨√m⟩² = 1.7. Summed over the polar modes, α is 4.31, and with a mean phonon of 86 meV the length √(ħ/2mω) is 5.0 Å. The polaron is bound by 395 meV, and its mass is 6.6. So heavy a carrier, with so short a length, may really be a small polaron, which this model doesn't describe.", "Holes, at a point near k = (0.13, 0, 0): the conductivity mass is 11, and α uses ⟨√m⟩² = 7.7, over 5 bands. Summed over the polar modes, α is 9.09, and with a mean phonon of 86 meV the length √(ħ/2mω) is 2.4 Å. The polaron is bound by 1000 meV, and its mass is 710. The bands' mixing, which is left out, would make the polaron heavier. By direction and band, the masses run from about 2.2 to 14 or more, so one mass stands for them only roughly. The polaron's binding and mass count as no value, since so strongly coupled a carrier may well trap itself and hop, which a large polaron's model doesn't describe. Many carriers would lie further from the edge than the band was followed, so the conductivity mass and the polaron's mass are rough.", "Each band within 0.12 eV of an edge is calculated out to 0.4 Å⁻¹ from it, and interpolated smoothly between the calculated directions. The conductivity mass is from the carriers' mean squared speed in those bands, by Boltzmann's weights. Their kT is set to two fifths of the phonons' energy, so that a parabolic band's current would be carried at that energy.", "For the coupling and the range of masses, a band is taken as a parabola in each direction, which understates α and the polaron's mass where it flattens further out. Where it doesn't reach the phonons' energy, the parabola is fitted where it comes nearest to that, and is rough. In the coupling, a split-off band counts by its Boltzmann factor at 300 K, or is left out if it's over 0.04 eV away and flat in some direction. A polaron's mass is the conductivity mass times the factor that Feynman's whole solution gives for the ellipsoid that best fits its band."]}, "run_times": {"this_property": ["r²SCAN DFPT Γ-point phonons, permittivity and Born charges with their ground state (51 atoms, 3×3×3 k-mesh, further k-points of its own for the field's response): 2.8 min on 16 vCPUs (Intel Xeon).", "r²SCAN single point with band energies, 2 runs (51 atoms, 3×3×3 k-mesh): 55 s (bands at 56 k-points) and 90 s (bands at 99 k-points) on 16 vCPUs (Intel Xeon).", "r²SCAN single point with band energies (51 atoms, 3×3×3 k-mesh, bands at 1 k-point): 23 s on 4 vCPUs (Intel Xeon).", "Together these used 84 vCPU-minutes."]}}